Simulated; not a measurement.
{"step": "SiHCl* → SiH* + Cl*", "face": "Rh(111)", "about": "Part of a network of reactions for the thermal atomic layer deposition of Rh on itself. The slab was cut from the crystal at rev-vdW-DF2's lattice (a = 3.811 Å), and is 6.6 Å thick, with its lowest 50% of atoms held. In rev-vdW-DF2's tests of this slab with Cl, CO and an adatom, a finer k-mesh than the energies' moved an energy of adsorption by up to 0.01 eV (0.6%), a wider cell (where the site was the same) by 0.04 eV (2.1%), and more held layers by 0.06 eV (3.0%), where the percentages are of those energies' mean size. The clean slab has no moment in rev-vdW-DF2, but r²SCAN+rVV10 has a magnetic state that is 3 meV an atom lower, which isn't used.", "method": "Plane-wave PAW DFT in our DFT code. rev-vdW-DF2 made the structures and vibrations, from starts that learned potentials proposed, and r²SCAN+rVV10, optB88-vdW and RPBE are single points on those structures. optB88-vdW is close kin to rev-vdW-DF2, so their agreement shows little, and RPBE has no dispersion, so it binds large fragments too weakly. A star marks what is adsorbed. Each fragment is alone in its cell on a clean face, where a film that grows is crowded and rough. Energies are electronic, with no zero-point energy unless they say so. The slab is Rh64, with its lowest 32 atoms held, in a cell of 1.01 nm² by 22.5 Å, with a dipole correction. Its k-mesh is 2×2 shifted for structures and 3×3 shifted for energies, which are extrapolated from a Gaussian smearing of 0.2 eV. Each energy had a search for lower electronic states. rev-vdW-DF2's also tested for a magnet, and the other methods have spin only where it found one. Wavenumbers are with the slab held still, so by the reduced mass the stretch of a bond to one of its atoms is too low, by up to about half where that atom is much the lighter. Reactants and products are each at their lowest found, and apart, from runs that aren't among those timed here. Atoms count as bonded within 1.22 times the sum of their covalent radii plus 0.1 Å, and hollows of different stacking aren't told apart.", "search": "The learned potential PET-MAD began 18 scans and 40 guesses with the bonds half made, and refined the lowest, which it also tried at 24 other places. Another learned potential climbed from 32 copies of the lowest tops. DFT tried 4 of the lowest paths, and a lower one may exist. Moves between sites and conformers are taken to be faster than the step. One calculator jumped between all these structures, which is the likely cause of any warning on its trajectory's energy.", "known_errors": ["Against 15 barriers of small molecules on Ru, Rh, Ir and NiAl, derived from measurements (three are those of functionals that match molecular beams, one of them RPBE), the mean absolute error was 0.41 eV (46% of the mean size) in rev-vdW-DF2, 0.50 (55%) in r²SCAN+rVV10, 0.35 (39%) in optB88-vdW and 0.16 (18%) in RPBE. On average rev-vdW-DF2 put the 7 from the gas 0.56 eV (77%) too low, the 5 splittings on the surface 0.29 eV (31%) too low and the 3 recombinations 0.28 eV (22%) too high. In rev-vdW-DF2, 29 differences between them of over 0.2 eV (0.87 on average) were 58% off, and 86% had the right sign. So rev-vdW-DF2 missed our pass mark (0.2 eV and 25%, with differences under 50% off and 85% right in sign). RPBE met it. Trends between faces are barely tested. No measured case had a halogen, a precursor or a large ligand, or was on Mo or a silicide.", "A random 162 steps were searched again on PET-MAD alone, about three times as hard and from another seed. In rev-vdW-DF2 its top was over 0.1 eV lower (about 14% of a typical barrier) in 24, and that much higher in 11. Only 10 of the lower ones were converged saddles that lead to the products, and those were at most 0.5 eV lower.", "As a test of the program alone, VASP made r²SCAN+rVV10 single points on the same structures for 1099 steps of smaller fragments without spin. Its barriers differed from our DFT code's by a mean 0.004 eV (0.6% of their mean size), and by at most 0.03."], "outcome": "The top is a saddle that was converged on DFT's forces, with a negative curvature along its mode. DFT relaxations from its two sides gave the structures before and after it. Those could stop at 0.05 eV/Å, so either may be a shelf and no true minimum.", "top_above_the_reactants_eV": {"rev-vdW-DF2": 0.09, "r²SCAN+rVV10": 0.11, "optB88-vdW": 0.1, "RPBE": 0.15, "range": "0.06 eV, 53% of their mean size (0.02 eV without RPBE)"}, "reaction_energy_eV": {"rev-vdW-DF2": -0.5, "r²SCAN+rVV10": -0.61, "optB88-vdW": -0.43, "RPBE": -0.31, "range": "0.30 eV, 65% of their mean size (0.18 eV without RPBE)", "signs": "agree"}, "rates": {"about": "By transition-state theory, at kT/h over the highest in free energy of the top and the two sides, with no tunnelling, diffusion or count of equivalent paths. Where two fragments meet, a constant is per site, and is to be multiplied by both coverages. The adsorbate's atoms vibrate harmonically on a rigid slab, with imaginary modes and those under 50 cm⁻¹ raised to that, which understates the entropy of what is loosely bound.", "°C": [200, 300, 400], "forward": {"rev-vdW-DF2_zero_point_change_to_the_top_eV": -0.02, "rev-vdW-DF2_prefactor_over_the_top_at_300_°C_per_s": "4.1e+12", "log10_rate_constant_per_s": {"rev-vdW-DF2": [11.8, 11.9, 12.1], "r²SCAN+rVV10": [11.6, 11.8, 11.9], "optB88-vdW": [11.7, 11.9, 12.0], "RPBE": [11.2, 11.5, 11.7], "range": [0.6, 0.4, 0.4], "range_without_RPBE": [0.2, 0.1, 0.2]}}, "backward": {"rev-vdW-DF2_zero_point_change_to_the_top_eV": -0.01, "rev-vdW-DF2_prefactor_over_the_top_at_300_°C_per_s": "1.2e+13", "log10_rate_constant_per_s": {"rev-vdW-DF2": [6.9, 8.0, 8.8], "r²SCAN+rVV10": [5.5, 6.8, 7.8], "optB88-vdW": [7.5, 8.5, 9.2], "RPBE": [8.3, 9.2, 9.8], "range": [2.8, 2.4, 2.0], "range_without_RPBE": [2.0, 1.7, 1.4]}}}, "in_rev-vdW-DF2": {"apart": {"SiHCl*": "Si to 3 Rh; Cl to 1 Rh", "Cl*": "Cl to 3 Rh", "SiH*": "Si to 3 Rh"}, "along_the_path": {"before": {"eV_against_the_top_on_the_structures_mesh": -0.06, "parting_Si1–Cl3_Å": 2.21, "bonded": "Si to 3 Rh; Cl to 1 Rh"}, "top": {"eV_against_the_top_on_the_structures_mesh": 0.0, "parting_Si1–Cl3_Å": 2.65, "bonded": "Si to 3 Rh; Cl to 1 Rh"}, "after": {"eV_against_the_top_on_the_structures_mesh": -0.54, "parting_Si1–Cl3_Å": 4.7, "bonded": "Si to 3 Rh; Cl to 3 Rh"}}, "at_the_top": {"bonds_to_the_slab_Å": {"Si1–Rh(s)": [2.3, 2.3, 2.41], "Cl3–Rh(s)": [2.36]}, "own_bonds_Å": {"Si1–H2": 1.5, "Si1–Cl3": 2.65}, "bader_charge_e": 0.5, "bader_charges_e": {"Si1": 1.54, "H2": -0.59, "Cl3": -0.46}, "work_function_eV": {"clean": 5.43, "with_it": 5.44}, "d_band_centre_of_the_bonded_atoms_when_clean_eV": -1.77, "largest_move_of_a_slab_atom_Å": 0.09, "wavenumbers_cm-1": "59i 43 111 215 241 368 460 592 2118", "structure_Å": "Si1 0.00 0.00 1.73; H2 0.26 -0.15 3.20; Cl3 -2.22 1.28 2.42; Rh(s) 0.16 1.55 0.03; Rh(s) 1.52 -0.88 0.08; Rh(s) -1.26 -0.92 0.03; Rh(s) -2.56 1.48 0.09"}}, "run_times": ["a search for a fragment's poses with the learned potential PET-MAD (67 atoms): 152 s on 16 vCPUs (Intel Xeon).", "a search for a step's saddles with the learned potential PET-MAD (67 atoms): 618 s on 16 vCPUs (Intel Xeon).", "rev-vdW-DF2 search for a saddle and its ends in our DFT code, with the learned potential PET-MAD choosing the steps, 2 runs (67 atoms): 402 to 1,360 s each on 16 vCPUs (AMD EPYC, Intel Xeon).", "rev-vdW-DF2 relaxation of a slab in our DFT code (64 atoms): 27 s on 16 vCPUs (AMD EPYC).", "rev-vdW-DF2 single point on a slab in our DFT code, with a search for lower electronic states, 3 runs (64 to 67 atoms): 21 to 785 s each on 16 vCPUs (AMD EPYC, Intel Xeon).", "r²SCAN+rVV10 single point on a slab in our DFT code, with a search for lower electronic states, 2 runs (64 to 67 atoms): 103 to 553 s each on 16 vCPUs (AMD EPYC, Intel Xeon).", "optB88-vdW single point on a slab in our DFT code, with a search for lower electronic states, 2 runs (64 to 67 atoms): 37 to 43 s each on 16 vCPUs (AMD EPYC).", "RPBE single point on a slab in our DFT code, with a search for lower electronic states, 2 runs (64 to 67 atoms): 26 to 31 s each on 16 vCPUs (AMD EPYC).", "searches for saddles and their ends with a learned potential, and not DFT (67 atoms): 14 s on one shared H100.", "rev-vdW-DF2 force constants of an adsorbate by finite differences in our DFT code (67 atoms): 194 s on 16 vCPUs (AMD EPYC)."]}